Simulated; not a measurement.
{"formula": "YAgAuZn", "space_group": "F-43m", "property": "optical response and colour of a metal", "method": {"name": "r²SCAN", "program": "dft", "known_error": "In our tests on 21 metals, its reflectance near 633 nm missed the measured one by 4 percentage points in the median, but by 19 to 28 in copper, TiN and AuAl₂, and in an earlier test by 38 in VN."}, "notes": ["The spectrum is that of independent particles, without local fields or spin–orbit coupling. The free electrons' damping isn't calculated, but taken as 0.1 eV. The transitions between bands are smeared by 0.1 eV, and their lifetimes, which would smooth peaks and dips, are left out.", "A reflectance is a flat surface's at normal incidence, and the colour is that of its mirror reflection in daylight. They and ε are means over polarisations. The film is free-standing and has that mean ε, and the sunlight is AM1.5G. The sphere is far smaller than the wavelength, and a value for a range is a mean over photon energy. The dip is the lowest clear local minimum from 390 to 750 nm, and its place is only rough.", "r²SCAN puts the filled d bands of Ag and Au too high, so any transitions from them begin too low, in a true metal by some tenths of an eV.", "The lowest plasmon is taken as the first energy at which ε₁ rises through zero with an ε₂ under 2, or under 5 if that zero is sharp. The strongest peak of energy loss can lie far higher. Over 8 eV ε₁ often grazes zero, so the plasmon can be many eV wide, and another zero could have counted. Its energy hasn't been tested against measurement."], "structure": {"cell": {"a": 6.774}, "sites": [["Y", "4a", 0, 0, 0], ["Ag", "4c", 0.25, 0.25, 0.25], ["Au", "4d", 0.75, 0.75, 0.75], ["Zn", "4b", 0.5, 0.5, 0.5]], "relaxed_in": "r²SCAN", "starting_structure": "a calculated one from the Open Quantum Materials Database"}, "values": {"unscreened_plasma_energy_of_free_electrons_eV": 5.83, "lowest_plasmon_eV": 11.97, "interband_onset_eV": null, "reflectance_percent": {"450 nm": 35, "550 nm": 65, "633 nm": 73, "650 nm": 74}, "permittivity_at_633_nm": {"ε1": -11, "ε2": 8.0}, "dip_in_reflectance": {"wavelength_nm": 420, "reflectance_percent": 33}, "interband_ε2": {"0.5 eV": 83, "0.75 eV": 54, "1 eV": 33, "1.25 eV": 20, "1.5 eV": 13, "2 eV": 7.3, "3 eV": 6.5, "5 eV": 8.2}, "plasmonic_quality_−ε1/ε2_at_633_nm": 1.4, "colour_CIELAB": {"L*": 84, "a*": -2, "b*": 28, "C*": 28}, "sunlight_absorbed_by_an_opaque_piece_percent": 29, "daylight_through_a_10_nm_film_percent": 49, "absorption_of_a_small_sphere_in_water_um2_per_um3": {"400 to 700 nm": 33, "700 to 1350 nm": 3.3}, "mean_interband_ε2_from_800_to_2500_nm": 37}, "ground_state": {"method": "r²SCAN", "program": "dft", "energy_above_hull_meV_per_atom": 108, "magnetic_order": "none"}, "notes_on_the_results": {"notes": ["The mean ε₁ first rises through zero at 2.84 eV, but with an ε₂ of 5.9 that is too damped to count as a plasmon. The lowest zero that is sharp, or has little loss, is the plasmon at 11.97 eV.", "Up to 8 eV, the mean ε₂ of the transitions between bands has local peaks of 8.9 at 3.2 eV and 8.2 at 5.1 eV. It is already over 1 at 0.3 eV, the lowest energy that is looked at, so no onset is given. A clear window, in which it stays under 1 just above the plasmon, is looked for only where the plasmon lies under 5 eV.", "Between 0.5 and 5 eV, a small sphere of it in water absorbs with its most prominent peak at 2.54 eV, where its cross-section for each volume is 53 μm² per μm³ and ε is −3.0 + 5.1i. The sphere's plasmon needs ε₁ near −3.5 and a small ε₂."]}, "run_times": {"this_property": ["r²SCAN single point with independent-particle optics (4 atoms, 9×9×9 k-mesh, 61 bands, k·p interpolation between the k-points): 19 s on 4 vCPUs (AMD EPYC)."]}}